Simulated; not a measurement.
{"formula": "Sr2ZrSnO6", "space_group": "Fm-3m", "property": "surface energy and band edges", "of": {"face": "(3 1 1)", "terminations": ["SrO (out of SrO3), with Sn at 0.63 Å beneath it as cut", "2 O (out of SrO3), with Zr at 0.62 Å beneath it as cut"]}, "method": {"name": "r²SCAN on a slab", "program": "dft"}, "notes": ["The cut shares one plane's atoms unevenly between the two sides, and a face that ends in a whole plane can have very different values.", "The cut breaks 25.1 Sr–O (2.90 Å), 7.2 Sn–O (2.04 Å) and 1.8 Zr–O (2.07 Å) bonds per nm², for the two new faces together.", "The slab's two sides differ, so its energy and stress are their means, and any pair of numbers is in the order of the terminations.", "The slab is bare and stoichiometric. A learned potential (PET-OMat) chose its cut.", "The values leave out spin–orbit coupling.", "The remaining notes are on the crystal's structure and ground state.", "The gap in r²SCAN is typically 20 to 30% too narrow, by our tests."], "caution": "Some of these results are doubtful; see the notes after them.", "values": {"mean_surface_energy_J_per_m2": null, "ionisation_energy_eV": null, "electron_affinity_eV": null}, "structure": {"cell": {"a": 8.204}, "sites": [["Sr", "8c", 0.25, 0.25, 0.25], ["Zr", "4a", 0, 0, 0], ["Sn", "4b", 0.5, 0.5, 0.5], ["O", "24e", 0.2518, 0, 0]], "relaxed_in": "r²SCAN", "starting_structure": "a calculated one from the Materials Project", "slab": {"atoms": 80, "thickness_A": 19.8, "surface_cell": {"a": 5.8, "b": 10.05, "gamma": 106.8}}}, "ground_state": {"method": "r²SCAN", "program": "dft", "energy_above_hull_meV_per_atom": 33, "magnetic_order": "none"}, "notes_on_the_results": {"notes": ["As cut, the slab has an electric field inside, from a polar cut or from charge that passes between its sides, and it wasn't relaxed. Another termination of this face needn't have one. Such a field tilts a slab's levels, and makes its energy depend on its thickness. So its figures are unreliable, and none is given as a value.", "The remaining notes are on the crystal's structure and ground state.", "The crystal lies 33 meV per atom above another structure of this formula, one from Alexandria in space group P2_1/c."], "on_the_method": {"known_error": "None applies, since it gives no value."}}, "run_times": {"this_property": ["The learned potential PET-OMat, first guess at the structure, which DFT may not use (10 atoms): 8 s on 4 vCPUs (AMD EPYC).", "The learned potential PET-OMat, screening and relaxations of candidate slabs, 4 runs (at most 128 atoms): from 1.9 min (1 face) to 3.9 min (8 faces) on 16 vCPUs, summing to 11 min.", "r²SCAN single point, 16 runs: from 11 s (50 atoms, 16 k-points, cell with vacuum) to 12 min (80 atoms, 60 k-points, cell with vacuum) on 16 vCPUs, summing to 33 min.", "r²SCAN single point, 9 runs: from 11 s (10 atoms, 96 k-points) to 3.0 min (10 atoms, 1,620 k-points) on 4 vCPUs (Intel Xeon), summing to 7.6 min.", "r²SCAN relaxation in a fixed cell, 6 runs (cell with vacuum): from 29 s (60 atoms, 6 k-points, 9 steps) to 7.8 min (100 atoms, 4 k-points, 17 steps) on 16 vCPUs, summing to 17 min.", "r²SCAN single point with band energies, 2 runs (cell with vacuum): 1.8 min (90 atoms, 6 k-points, bands at 17 k-points) and 2.4 min (160 atoms, 4 k-points, bands at 14 k-points) on 16 vCPUs.", "r²SCAN single point with band energies (10 atoms, 4×4×4 k-mesh, bands at 1 k-point): 12 s on 4 vCPUs (Intel Xeon).", "HSE06 single point with band energies (10 atoms, 4×4×4 k-mesh, bands at 1 k-point): 7 s on 16 vCPUs (AMD EPYC).", "HSE06 single point (60 atoms, 4 k-points, cell with vacuum): 1.7 min on 16 vCPUs (Intel Xeon).", "Together these used 18 vCPU-hours.", "These runs were for 8 cuts of its faces together."]}}